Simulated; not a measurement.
{"formula": "La2AgInSe5", "space_group": "Cmc2_1", "property": "spin–orbit splittings at the band edges", "method": {"name": "r²SCAN with spin–orbit coupling", "program": "dft", "known_error": "In our tests on 11 semiconductors with no atom heavier than tellurium, r²SCAN's split-off energies were typically 5% under the measured ones (in Carrier and Wei, arXiv:cond-mat/0403409), while its gaps are usually too narrow, and its spin splittings have had only one test against measurement (Sakano et al., arXiv:1205.3005)."}, "notes": ["The bands, and so the gap, were made self-consistent with spin–orbit coupling, with no atom moved.", "Coordinates of k are in the reciprocal axes of the conventional cell.", "The remaining notes are on the crystal's structure and ground state.", "r²SCAN+rVV10 puts Cu's and Ag's filled d levels too high, so such a compound's gap is typically 0.6 to 1.1 eV too narrow, and can close."], "caution": "The crystal's structure or ground state is in some doubt; see the notes after the results.", "values": {"r²SCAN_gap_without_the_coupling_eV": 1.26, "r²SCAN_gap_with_the_coupling_eV": 1.21, "valence_top_at": "near k = (0, 0.04, 0)", "conduction_bottom_at": "near k = (0, 0.04, 0)", "valence_spin_splitting_meV": 10, "valence_spin_splitting_coefficient_α_eV_Å": 0.35, "conduction_spin_splitting_meV": 0, "conduction_spin_splitting_coefficient_α_eV_Å": 0.15}, "structure": {"cell": {"a": 4.212, "b": 18.125, "c": 11.885}, "sites": [["Ag", "4a", 0, 0.2256, 0], ["La", "4a", 0, 0.1151, 0.2939], ["La", "4a", 0, 0.1272, 0.6722], ["In", "4a", 0, 0.4095, 0.469], ["Se", "4a", 0, 0.031, 0.0597], ["Se", "4a", 0, 0.2966, 0.3279], ["Se", "4a", 0, 0.3048, 0.6509], ["Se", "4a", 0, 0.3682, 0.9857], ["Se", "4a", 0, 0.486, 0.2734]], "relaxed_in": "r²SCAN+rVV10", "starting_structure": "a calculated one from the Alexandria database"}, "ground_state": {"method": "r²SCAN+rVV10", "program": "dft", "energy_above_hull_meV_per_atom": 31, "magnetic_order": "none"}, "notes_on_the_results": {"notes": ["Without the coupling, neither edge is a threefold level that lies clear of the other bands, so no split-off energy is given.", "Spins at the valence edge: the band's two branches lie 10.0 meV apart. The edge lies 0.014 Å⁻¹ from Γ, where time reversal makes them meet, and 2.0 meV higher than the band there. Near Γ they part by 2αk, with a linear coefficient α of 0.35 eV Å along [0 1 0], 0.09 along [1 0 0], and next to nothing at right angles to both. The spins keep mostly to one axis, along [1 0 0]. Their component along it makes up 95% of their squared length, with each direction of k weighted by its splitting squared. Rashba's pattern makes up 72% of the spins' squared length, with the same weights.", "Spins at the conduction edge: the band's two branches lie within 1 meV of each other. Near Γ they part by 2αk, with a linear coefficient α of 0.15 eV Å along [1 0 0], 0.07 along [0 1 0], and next to nothing at right angles to both. The spins turn the opposite way to k as k goes round the point, in Dresselhaus's pattern. Their component along any one axis makes up at most 83% of their squared length, with each direction of k weighted by its splitting squared. Rashba's pattern makes up 13% of the spins' squared length, with the same weights.", "The remaining notes are on the crystal's structure and ground state.", "The crystal lies 31 meV per atom above another structure of this formula, one built by analogy with a form of La₂CuInSe₅, in space group Pnma."]}, "run_times": {"this_property": ["r²SCAN single point, 2 runs (18 atoms): 40 s (24 k-points) and 71 s (80 k-points) on 4 vCPUs (Intel Xeon).", "r²SCAN single point with band energies (18 atoms, 24 k-points, bands at 48 k-points): 15 s on 16 vCPUs (AMD EPYC).", "r²SCAN single point with band energies (18 atoms, 24 k-points, bands at 10 k-points): 62 s on 4 vCPUs (Intel Xeon).", "r²SCAN+SOC single point with band energies (18 atoms, 24 k-points, with a search for the band edges over many further k-points): 95 s on 16 vCPUs (AMD EPYC).", "Together these used 41 vCPU-minutes."]}}